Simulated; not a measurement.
{"series": "Responses to fields and strains: Hf0.5Zr0.5O2 with 2n N on anion sites and n anion vacancies, in a cell of 32 formula units, stress-free", "what_changes": "the number n", "about": "These values are gathered from the members' own records, and the series may have further members that aren't given here. A pair of members is compared in the methods that have both. The methods disagree on it if two put it in opposite orders, each by more than any stated margin, and it's otherwise too close to tell if one is within that margin. Signs are counted likewise. A percentage is null where the mean size is within the margin. Agreement between methods doesn't show that they're right.", "quantities": [{"quantity": "the polar phase's mean static permittivity", "methods_and_checks": ["DFT, for one domain at 0 K, from structures that the learned potential PET-MAD proposed. Each functional has its own relaxations. Against measurements, the static permittivity of stress-free cells in r²SCAN+rVV10 had errors of −31 to +145% (8 values) in HfO2 and its alloys and −11 to +27% (6 values) in ZrO2 and its alloys."], "members": [{"member": "n = 0 (Hf16Zr16O64)", "r²SCAN+rVV10": 22.9, "r²SCAN": 23.6, "PBEsol": 24.2, "LDA": 22.7, "HSE06": 22.7}, {"member": "n = 1 (Hf16Zr16O61N2)", "r²SCAN+rVV10": 22.7, "r²SCAN": 23.4, "PBEsol": 24.0, "LDA": 22.6, "HSE06": 22.4}, {"member": "n = 2 (Hf16Zr16O58N4)", "note": "In LDA the polar cell lies 25% of the way from the pure phase to the tetragonal phase, so its piezoelectric constants can be far from an undistorted one's.", "r²SCAN+rVV10": 28.0, "r²SCAN": 27.6, "PBEsol": 28.3, "LDA": 37.4, "HSE06": 26.8}, {"member": "n = 3 (Hf16Zr16O55N6)", "note": "In LDA and HSE06 the polar cell lies 25 to 26% of the way from the pure phase to the tetragonal phase, so its piezoelectric constants can be far from an undistorted one's. Of two searches for the stress-free polar phase, before any neutral vacancy was added, the less distorted cell was kept, which lay 23% of the way to another phase or variant. The other, at 37%, was 21 meV per formula unit lower in r²SCAN+rVV10.", "r²SCAN+rVV10": 24.7, "r²SCAN": 25.2, "PBEsol": 26.3, "LDA": 26.4, "HSE06": 24.3}], "agreement": {"margin": 0.3, "all methods": {"on_each_member's_sign": {"agree": 4, "disagree": 0}, "on_each_pair's_order": {"agree": 5, "disagree": 0, "too_close_to_tell": 1}}, "r²SCAN against r²SCAN+rVV10": {"on_each_member's_sign": {"agree": 4, "disagree": 0}, "on_each_pair's_order": {"agree": 5, "disagree": 0, "too_close_to_tell": 1}, "mean_difference": 0.375, "mean_absolute_difference_as_percent_of_the_mean_size": 2.3, "mean_absolute_difference_in_changes_between_members_as_percent_of_their_mean_size": 19.8}, "PBEsol against r²SCAN+rVV10": {"on_each_member's_sign": {"agree": 4, "disagree": 0}, "on_each_pair's_order": {"agree": 5, "disagree": 0, "too_close_to_tell": 1}, "mean_difference": 1.13, "mean_absolute_difference_as_percent_of_the_mean_size": 4.6, "mean_absolute_difference_in_changes_between_members_as_percent_of_their_mean_size": 22.0}, "LDA against r²SCAN+rVV10": {"on_each_member's_sign": {"agree": 4, "disagree": 0}, "on_each_pair's_order": {"agree": 5, "disagree": 0, "too_close_to_tell": 1}, "mean_difference": 2.7, "mean_absolute_difference_as_percent_of_the_mean_size": 11.6, "mean_absolute_difference_in_changes_between_members_as_percent_of_their_mean_size": 172.9}, "HSE06 against r²SCAN+rVV10": {"on_each_member's_sign": {"agree": 4, "disagree": 0}, "on_each_pair's_order": {"agree": 5, "disagree": 0, "too_close_to_tell": 1}, "mean_difference": -0.525, "mean_absolute_difference_as_percent_of_the_mean_size": 2.1, "mean_absolute_difference_in_changes_between_members_as_percent_of_their_mean_size": 17.5}}}, {"quantity": "the polar phase's e33, in C/m²", "methods_and_checks": ["DFT, for one domain at 0 K, from structures that the learned potential PET-MAD proposed. Each functional has its own relaxations. Signs are for an axis along the polarisation, as counted from the fluorite structure. This quantity wasn't checked against measurements in HfO2 or ZrO2."], "members": [{"member": "n = 0 (Hf16Zr16O64)", "r²SCAN+rVV10": -1.52, "r²SCAN": -1.37, "PBEsol": -1.44, "LDA": -1.61, "HSE06": -1.35}, {"member": "n = 1 (Hf16Zr16O61N2)", "r²SCAN+rVV10": -1.16, "r²SCAN": -1.02, "PBEsol": -1.1, "LDA": -1.26, "HSE06": -1.0}, {"member": "n = 2 (Hf16Zr16O58N4)", "note": "In LDA the polar cell lies 25% of the way from the pure phase to the tetragonal phase, so its piezoelectric constants can be far from an undistorted one's.", "PBEsol": -0.36, "LDA": 2.02, "HSE06": -0.14}, {"member": "n = 3 (Hf16Zr16O55N6)", "note": "In LDA and HSE06 the polar cell lies 25 to 26% of the way from the pure phase to the tetragonal phase, so its piezoelectric constants can be far from an undistorted one's. Of two searches for the stress-free polar phase, before any neutral vacancy was added, the less distorted cell was kept, which lay 23% of the way to another phase or variant. The other, at 37%, was 21 meV per formula unit lower in r²SCAN+rVV10.", "r²SCAN": -0.71, "PBEsol": -0.78, "LDA": -0.69, "HSE06": -0.65}]}, {"quantity": "the polar phase's d33 with its plane clamped, in pm/V", "methods_and_checks": ["DFT, for one domain at 0 K, from structures that the learned potential PET-MAD proposed. Each functional has its own relaxations. Signs are for an axis along the polarisation, as counted from the fluorite structure. This quantity wasn't checked against measurements in HfO2 or ZrO2."], "members": [{"member": "n = 0 (Hf16Zr16O64)", "r²SCAN+rVV10": -3.88, "r²SCAN": -3.48, "PBEsol": -3.82, "LDA": -4.16, "HSE06": -3.32}, {"member": "n = 1 (Hf16Zr16O61N2)", "r²SCAN+rVV10": -2.88, "r²SCAN": -2.52, "PBEsol": -2.85, "LDA": -3.13, "HSE06": -2.41}, {"member": "n = 2 (Hf16Zr16O58N4)", "note": "In LDA the polar cell lies 25% of the way from the pure phase to the tetragonal phase, so its piezoelectric constants can be far from an undistorted one's.", "r²SCAN": -0.63, "PBEsol": -0.83, "LDA": 5.73, "HSE06": -0.25}, {"member": "n = 3 (Hf16Zr16O55N6)", "note": "In LDA and HSE06 the polar cell lies 25 to 26% of the way from the pure phase to the tetragonal phase, so its piezoelectric constants can be far from an undistorted one's. Of two searches for the stress-free polar phase, before any neutral vacancy was added, the less distorted cell was kept, which lay 23% of the way to another phase or variant. The other, at 37%, was 21 meV per formula unit lower in r²SCAN+rVV10.", "r²SCAN": -1.76, "PBEsol": -1.98, "LDA": -1.52, "HSE06": -1.56}]}, {"quantity": "the tetragonal phase's mean static permittivity", "methods_and_checks": ["DFT, for one domain at 0 K, from structures that the learned potential PET-MAD proposed. Each functional has its own relaxations. Against measurements, the static permittivity of stress-free cells in r²SCAN+rVV10 had errors of −31 to +145% (8 values) in HfO2 and its alloys and −11 to +27% (6 values) in ZrO2 and its alloys."], "members": [{"member": "n = 0 (Hf16Zr16O64)", "r²SCAN+rVV10": 60.2, "r²SCAN": 77.3, "PBEsol": 63.4, "LDA": 46.2, "HSE06": 62.9}, {"member": "n = 1 (Hf16Zr16O61N2)", "r²SCAN+rVV10": 49.1, "r²SCAN": 65.9, "PBEsol": 51.6, "LDA": 41.3, "HSE06": 49.8}, {"member": "n = 2 (Hf16Zr16O58N4)", "note": "In r²SCAN+rVV10, r²SCAN, PBEsol and HSE06 the tetragonal cell has distorted with the cell's own period, and only 67 to 75% of the Hf and Zr that could have eight bonds keep them. That can halve its permittivity. The other methods are in a less distorted form. In r²SCAN+rVV10 the tetragonal cell would deform if it were wholly free, so its permittivity is only that of a held cell. The other methods weren't tested for that.", "PBEsol": 39.4, "LDA": 37.1, "HSE06": 38.1}, {"member": "n = 3 (Hf16Zr16O55N6)", "r²SCAN+rVV10": 35.7, "r²SCAN": 39.1, "LDA": 33.5, "HSE06": 36.5}]}, {"quantity": "the monoclinic phase's mean static permittivity", "methods_and_checks": ["DFT, for one domain at 0 K, from structures that the learned potential PET-MAD proposed. Each functional has its own relaxations. Against measurements, the static permittivity of stress-free cells in r²SCAN+rVV10 had errors of −31 to +145% (8 values) in HfO2 and its alloys and −11 to +27% (6 values) in ZrO2 and its alloys."], "members": [{"member": "n = 0 (Hf16Zr16O64)", "r²SCAN+rVV10": 18.5, "r²SCAN": 18.8, "PBEsol": 19.4, "LDA": 18.5, "HSE06": 18.1}, {"member": "n = 1 (Hf16Zr16O61N2)", "r²SCAN+rVV10": 18.4, "r²SCAN": 18.9, "PBEsol": 19.4, "LDA": 18.4, "HSE06": 18.1}, {"member": "n = 2 (Hf16Zr16O58N4)", "r²SCAN+rVV10": 18.2, "r²SCAN": 18.6, "PBEsol": 19.1, "LDA": 18.2, "HSE06": 17.9}, {"member": "n = 3 (Hf16Zr16O55N6)", "r²SCAN+rVV10": 18.7, "r²SCAN": 19.2, "PBEsol": 19.7, "LDA": 18.6, "HSE06": 18.5}], "agreement": {"margin": 0.2, "all methods": {"on_each_member's_sign": {"agree": 4, "disagree": 0}, "on_each_pair's_order": {"agree": 1, "disagree": 0, "too_close_to_tell": 5}}, "r²SCAN against r²SCAN+rVV10": {"on_each_member's_sign": {"agree": 4, "disagree": 0}, "on_each_pair's_order": {"agree": 2, "disagree": 0, "too_close_to_tell": 4}, "mean_difference": 0.425, "mean_absolute_difference_as_percent_of_the_mean_size": 2.3, "mean_absolute_difference_in_changes_between_members_as_percent_of_their_mean_size": 43.7}, "PBEsol against r²SCAN+rVV10": {"on_each_member's_sign": {"agree": 4, "disagree": 0}, "on_each_pair's_order": {"agree": 3, "disagree": 0, "too_close_to_tell": 3}, "mean_difference": 0.95, "mean_absolute_difference_as_percent_of_the_mean_size": 5.1, "mean_absolute_difference_in_changes_between_members_as_percent_of_their_mean_size": 25.0}, "LDA against r²SCAN+rVV10": {"on_each_member's_sign": {"agree": 4, "disagree": 0}, "on_each_pair's_order": {"agree": 2, "disagree": 0, "too_close_to_tell": 4}, "mean_difference": -0.025, "mean_absolute_difference_as_percent_of_the_mean_size": 0.1, "mean_absolute_difference_in_changes_between_members_as_percent_of_their_mean_size": 18.7}, "HSE06 against r²SCAN+rVV10": {"on_each_member's_sign": {"agree": 4, "disagree": 0}, "on_each_pair's_order": {"agree": 2, "disagree": 0, "too_close_to_tell": 4}, "mean_difference": -0.3, "mean_absolute_difference_as_percent_of_the_mean_size": 1.6, "mean_absolute_difference_in_changes_between_members_as_percent_of_their_mean_size": 37.5}}}]}